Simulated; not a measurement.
{"formula": "PrMgSn", "space_group": "I4/mmm", "property": "electric field gradients and quadrupole couplings", "method": {"name": "r²SCAN", "program": "our DFT code", "known_error": "In our tests on 74 crystals, 83 quadrupole couplings of various elements lay typically 10% from the measured ones, and within 25% four times in five, though small ones can be far off."}, "notes": ["The gradients are for atoms at rest. Vzz is the tensor's principal value of largest size. A coupling is the size of eQVzz/h, for the isotope's tabulated quadrupole moment Q (Stone, IAEA, INDC(NDS)-0833, 2021).", "Spin–orbit coupling is left out, which can move the gradients at and beside Sn. In our tests it moved some heavy elements' by next to nothing, and Bi's in Bi₂Se₃ by over half.", "In our tests on five metals of lanthanides with 4f in the core, each relaxed in both codes, our DFT code's and VASP's gradients at atoms other than the lanthanide and Pt differed by up to a quarter, and small ones and their asymmetries by more.", "Any hyperfine field from the 4f moments of Pr is left out.", "The remaining notes are on the crystal's structure and ground state.", "Pr is calculated as trivalent, with its 4f electrons held in the core, so their moment and levels are left out. Its PAW file is pslibrary's, regenerated with an added f projector that was set by agreement with VASP.", "The ground state's values with spin–orbit coupling are our DFT code's without it, plus the changes that VASP finds in r²SCAN, since our DFT code can't add it with our PAW files that hold 4f electrons in the core."], "caution": "Some of these results are doubtful; see the notes after them.", "structure": {"cell": {"a": 4.53, "c": 16.309}, "sites": [["Pr", "4e", 0, 0, 0.1647], ["Mg", "4c", 0, 0.5, 0], ["Sn", "4e", 0, 0, 0.3677]], "relaxed_in": "r²SCAN", "starting_structure": "a calculated one from the Materials Project"}, "values": {"sites": {"Pr": {"Vzz_1e21_V_per_m2": null}, "Mg": {"Vzz_1e21_V_per_m2": -0.38, "asymmetry": 0.97, "Vzz_axis": "along c", "isotope": "25Mg", "quadrupole_coupling_size_MHz": 1.83, "highest_NQR_line_MHz": 0.485}, "Sn": {"Vzz_1e21_V_per_m2": 6.88, "asymmetry": 0.0}}}, "ground_state": {"method": "r²SCAN", "program": "our DFT code", "energy_above_hull_meV_per_atom": 0, "magnetic_order_without_4f_moments": "none"}, "notes_on_the_results": {"notes": ["In 10²¹ V/m², Vzz comes out as +4.33 (asymmetry 0.00) at Pr. That isn't given as a value, since the 4f electrons are frozen as a round shell, which leaves out their own gradient.", "At Sn, a coarser mesh of k-points may change the gradient by up to a quarter, or by 0.04 × 10²¹ V/m² where it is small.", "Where the asymmetry is near 1, Vzz's sign and axis say little.", "The remaining notes are on the crystal's structure and ground state.", "Learned potentials relaxed some other structures of this formula and put them higher, and DFT didn't calculate them, so one may still be lower."]}, "run_times": {"this_property": ["Our DFT code, r²SCAN single point with electric field gradients (6 atoms, 2,352 k-points): 8 s on 16 vCPUs (AMD EPYC).", "Our DFT code, r²SCAN single point with electric field gradients (6 atoms, 1,125 k-points): 15 s on 4 vCPUs (AMD EPYC).", "Together these used 3.1 vCPU-minutes."]}}